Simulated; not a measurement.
{"formula": "La6Ir3O", "space_group": "Cmc2_1", "property": "Mössbauer parameters", "of": {"nucleus": "193Ir"}, "method": {"name": "r²SCAN", "program": "dft", "known_error": "These runs use's own PAW data, which differ from the ground state's."}, "notes": ["Spin–orbit coupling is left out, which can move the gradients at and beside Ir. In our tests it moved some heavy elements' by next to nothing, and Bi's in Bi₂Se₃ by over half.", "Where the asymmetry is near 1, the signs and Vzz's axis say little."], "structure": {"cell": {"a": 11.343, "b": 14.436, "c": 6.913}, "sites": [["La", "4a", 0, 0.0512, 0], ["La", "4a", 0, 0.2132, 0.4935], ["La", "8b", 0.1587, 0.2762, 0.9688], ["La", "8b", 0.1655, 0.4723, 0.4756], ["Ir", "4a", 0, 0.3913, 0.7515], ["Ir", "8b", 0.1776, 0.108, 0.7039], ["O", "4a", 0, 0.2031, 0.1382]], "relaxed_in": "r²SCAN", "starting_structure": "a calculated one from the Alexandria database"}, "values": {"sites": {"Ir1": {"isomer_shift_mm_per_s": 3.15, "quadrupole_splitting_mm_per_s": -3.21, "Vzz_1e21_V_per_m2": -18.7, "asymmetry": 0.85, "Vzz_axis": "towards a neighbouring La"}, "Ir2": {"isomer_shift_mm_per_s": 3.01, "quadrupole_splitting_mm_per_s": -3.44, "Vzz_1e21_V_per_m2": -21.2, "asymmetry": 0.56, "Vzz_axis": "at 77° to its shortest bond (to La)"}}, "mean_isomer_shift_mm_per_s": 3.06}, "ground_state": {"method": "r²SCAN", "program": "dft", "energy_above_hull_meV_per_atom": 19, "magnetic_order": "none"}, "notes_on_the_results": {"notes": ["The parameters are for atoms at rest. Velocities are for the γ ray of 73 keV. The splitting has the sign of eQVzz, for the ground level's tabulated quadrupole moment Q of +751 mb (Stone, IAEA, INDC(NDS)-0833, 2021). A site's number counts its element's sites in the structure's order.", "By Löwdin's projections in the DFT code, Ir1's d orbitals hold 8.10 electrons, and dxy + dx²−y² − (dxz + dyz)/2 − dz² is −0.06, with z along the axis of Vzz; Ir2's d orbitals hold 8.12 electrons, and dxy + dx²−y² − (dxz + dyz)/2 − dz² is −0.03, with z along the axis of Vzz. These counts move charge from anions to cations, so they compare only between sites with like neighbours, and to about 0.03 electron. A positive imbalance makes Vzz more positive, but uneven p orbitals, which aren't counted, often outweigh it.", "The isomer shift is against Ir metal, from the density at the nucleus by a straight line that is fitted to the measured shifts of 7 sites. So few sites make the known error itself unsure, and five of them are complex ions, which we calculated in salts of our own choice."]}, "run_times": {"this_property": ["r²SCAN single point with electric field gradients (20 atoms, 336 k-points): 3.8 min on 4 vCPUs (Intel Xeon).", "r²SCAN single point with electric field gradients on a coarser k-mesh as a check (20 atoms, 180 k-points): 6.2 min on 4 vCPUs (Intel Xeon).", "r²SCAN single point (20 atoms, 180 k-points): 61 s on 16 vCPUs (AMD EPYC).", "Together these used 56 vCPU-minutes."]}}